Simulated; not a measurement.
{"formula": "CsNa2Cl3·2H2O", "space_group": "C2/c", "property": "orbital make-up of the electronic states", "method": {"name": "r²SCAN, with Löwdin's projections of the states", "program": "our DFT code", "known_error": "In our tests on 61 crystals, our DFT code and VASP agreed within 0.05 eV on a centre and 1 point on a share nine times in ten, but another choice of orbitals often changes a share by 10 to 60% of itself, and typically moves a centre by 0.1 eV, or by 0.3 for an early metal's d and 0.7 for a metal's p."}, "notes": ["Our DFT code projects the states on free atoms' orbitals, made orthogonal by Löwdin's method, and our own script averages over energy, so counts and shares are approximate.", "A shell's centre is the mean energy of the middle 80% of its filled states, over all its element's atoms, and its marks are the means around their 10% and 90% points. Its count includes its share of the bonds, so a formally empty shell has one too.", "What a shell has below the lowest energy that is counted, as in the 2s bands of N, O and F, is left out, so its count can be short.", "Energies are from the valence-band top, and states are counted down to −12 eV, or −17 for Cs 5p. A shell may have gaps between its marks, so its centre is a mean and needn't be a level. Weight in a distant band can pull a mark far out, and the centre too.", "The shares of the highest filled and the lowest empty state are means over any states that are degenerate with them. Those within 0.3 eV can differ, since a flatter band nearby can outweigh that state.", "The empty d shell of Cs isn't projected on, so the other atoms' shares take in part of that weight.", "These states are calculated without spin–orbit coupling, which would split Cs 5p.", "The remaining notes are on the crystal's structure and ground state.", "The gap in r²SCAN is typically 20 to 30% too narrow, by our tests."], "caution": "Some of these results are doubtful; see the notes after them.", "structure": {"cell": {"a": 17.054, "b": 5.806, "c": 10.627, "beta": 127.33}, "sites": [["Cs", "4c", 0.25, 0.25, 0], ["Na", "4a", 0, 0, 0], ["Na", "4e", 0, 0.335, 0.25], ["O", "8f", 0.1071, 0.2962, 0.1811], ["H", "8f", 0.1133, 0.4348, 0.1353], ["H", "8f", 0.1755, 0.251, 0.261], ["Cl", "4e", 0, 0.8199, 0.25], ["Cl", "8f", 0.1584, 0.2677, 0.5736]], "relaxed_in": "r²SCAN", "starting_structure": "a measured one from the Crystallography Open Database"}, "values": {"filled_shells": {"Cs 5p": {"electrons_per_atom": 6.0, "centre_eV": -5.92, "lower_mark_eV": -6.0, "upper_mark_eV": -5.7}, "O 2p": {"electrons_per_atom": 5.0, "centre_eV": -3.77, "lower_mark_eV": -7.0, "upper_mark_eV": -1.3}, "H 1s": {"electrons_per_atom": 0.4, "centre_eV": -6.5, "lower_mark_eV": -7.1, "upper_mark_eV": -3.5}, "Cl 3p": {"electrons_per_atom": 5.7, "centre_eV": -0.64, "lower_mark_eV": -1.2, "upper_mark_eV": -0.2}}, "shares_within_0.3_eV_of_the_valence_band_top_percent": {"Cl 3p": 96, "O 2p": 2, "the rest": 2}, "shares_within_0.3_eV_of_the_conduction_band_bottom_percent": {"H 1s": 10, "Cl 3p": 1, "O 2p": 1, "the rest": 88}, "shares_of_the_highest_filled_state_percent": {"Cl 3p": 95, "O 2p": 1, "the rest": 4}, "shares_of_the_lowest_empty_state_percent": {"H 1s": 9, "O 2p": 1, "the rest": 90}}, "ground_state": {"method": "r²SCAN", "program": "our DFT code", "energy_above_hull_meV_per_atom": 0, "magnetic_order": "none"}, "notes_on_the_results": {"notes": ["The highest energy at which Cs 5p holds most of the states is −5.73 eV, and the next band begins 1.50 eV above that.", "The rest of the states lies in shells that aren't named, such as most elements' outer s, or in no orbital, as between the atoms. At the conduction-band bottom it is so large that the named shells are a poor description. Most metals' empty p shells aren't projected on, so their neighbours' counts and shares take in part of that weight."]}, "run_times": {"this_property": ["Our DFT code, r²SCAN single point with density of states (24 atoms, 5×5×5 k-mesh, 11×11×11 k-mesh for the density of states): 80 s on 16 vCPUs (AMD EPYC)."]}}